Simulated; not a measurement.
{"formula": "C12H8CoN10", "space_group": "C2/m", "property": "magnetic ground state among collinear orders", "method": {"name": "r²SCAN+rVV10", "program": "dft", "known_error": "On insulators without a U in our tests, it told rightly whether a magnet has a net moment or is an antiferromagnet in 124 of 135, missed measured ordered moments by 0.4 μB on average, and gave an order to 9 of 22 that really have none. Its competing phases and elements may have used any of our builds. Put on one zero, their energies agreed within 0.13 meV per atom in nine of ten, but about one magnetic run in fifty ended in another state."}, "notes": ["The moments are spins alone, and a site's is that within a sphere whose radius is about 0.4 of its atom's shortest bond.", "Without a U, the gap in r²SCAN+rVV10 of a compound with moments on an open d shell can be several times too narrow."], "caution": "Some of these results are doubtful; see the notes after them.", "structure": {"cell": {"a": 16.27, "b": 7.301, "c": 6.175, "beta": 106.2}, "sites": [["Co", "2a", 0, 0, 0], ["C", "4i", 0.1244, 0, 0.7566], ["C", "4i", 0.2054, 0, 0.7232], ["C", "4i", 0.2576, 0, 0.1212], ["C", "4i", 0.2747, 0, 0.9126], ["C", "8j", 0.0546, 0.3459, 0.3106], ["N", "4i", 0.1131, 0, 0.9631], ["N", "4i", 0.179, 0, 0.146], ["N", "4i", 0.4162, 0, 0.5935], ["N", "8j", 0.0332, 0.201, 0.2366], ["H", "4i", 0.0671, 0, 0.6174], ["H", "4i", 0.2106, 0, 0.5519], ["H", "4i", 0.3087, 0, 0.2777], ["H", "4i", 0.34, 0, 0.9028]], "relaxed_in": "r²SCAN+rVV10", "starting_structure": "a measured one from the Crystallography Open Database"}, "values": {"magnetic_order": "ferromagnetic", "kind_of_order_is_decided_in_this_method": true, "net_moment_μB_per_formula_unit": 1.0, "magnetisation_T": 0.033, "site_moments_μB": {"Co": 0.93}, "list_of_orders": [{"order": "parallel spins", "energy_meV_per_magnetic_atom": 0}, {"order": "spins opposed in all of the Co–Co pairs at 6.18 Å, all at 7.30 Å and half at 8.92 Å (2.5 μB on Co)", "energy_meV_per_magnetic_atom": 562}, {"order": "spins opposed in none of the Co–Co pairs at 6.18 Å, all at 7.30 Å and half at 8.92 Å (2.5 μB on Co)", "energy_meV_per_magnetic_atom": 562}, {"order": "spins opposed in all of the Co–Co pairs at 6.18 Å, none at 7.30 Å and all at 8.92 Å (2.5 μB on Co)", "energy_meV_per_magnetic_atom": 565}]}, "ground_state": {"method": "r²SCAN+rVV10", "program": "dft", "energy_above_hull_meV_per_atom": 331}, "notes_on_the_results": {"notes": ["By their coarse meshes of k-points, the list's energies can be several meV off.", "Its volume ends 7% smaller than in the measured structure from which it began. The calculation leaves out thermal and zero-point expansion.", "An atom of Co has a shortest bond of 1.92 Å, against 2.11 in the starting structure. So it may have ended in a lower spin state than the real crystal's, and then the structure, moments and gap aren't the real one's.", "This is the lowest state found from eight collinear starts. The list's distances and energies, per Co, are from rougher runs with fewer k-points, on the structure relaxed from parallel spins. With the two compared states relaxed and with the full k-points, the best other state (spins opposed in all of the pairs at 6.18 Å, none at 7.30 Å and all at 8.92 Å) lies 89 meV per Co higher. The list leaves out further states, from +565 up.", "The best other state, which lay at +565 meV per Co in the rougher runs, has relaxed into a structure that differs from the ground state's by a strain of up to 3.9% and shifts of up to 0.14 Å. A start with parallel spins that is relaxed from there reaches no clearly lower form.", "Other spin states of Co were relaxed from the one that is given, of a net 1 μB per Co, with any net moment held. They kept its symmetry, so another distortion could lower them. The state of 3 μB lies 89 meV per Co higher. Holding a net 5 μB per Co in place of 1 costs 3.3 eV with no atom moved, so that wasn't relaxed."]}}